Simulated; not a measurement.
{"series": "on hydroxylated β-Ga₂O₃(010), with 5.8 terminal OH and 5.8 bridging OH per nm²: first GaL₃ binds at O–H and loses L as HL; and in this step the radical O takes a hydrogen from the grafted group's L", "what_changes": "the ligand L", "about": "These values are gathered from the members' own records, and the series may have further members that aren't given here. A pair of members is compared in the methods that have both. The methods disagree on it if two put it in opposite orders, each by more than any stated margin, and it's otherwise too close to tell if one is within that margin. Signs are counted likewise. A percentage is null where the mean size is within the margin. Agreement between methods doesn't show that they're right.", "quantities": [{"quantity": "the reaction energy, in eV", "methods_and_checks": ["Plane-wave PAW DFT on slabs in the DFT code, with no zero-point terms. A learned potential proposed the structures, r²SCAN+rVV10 converged them, and any other method is a single point on those. This sort of step hasn't been checked against measurements. Where 17 of our saddles' energies from the gas were set against experiments, mostly for small molecules on silicon and metals, r²SCAN+rVV10 was off by 0.38 eV on average (70% of their mean size), and too low in 16. On the same structures the error was 0.30 eV (55%) in rev-vdW-DF2, 0.28 eV (51%) in RPBE. RPBE has no dispersion term, so can put a state that dispersion binds, as it does a large adsorbed molecule, far too high. The methods' agreement is therefore also counted without it."], "members": [{"member": "Et", "r²SCAN+rVV10": -0.66, "HSE06-D3(BJ)": -0.44, "rev-vdW-DF2": -0.67, "RPBE": -0.52, "ωB97M-V": -0.37}, {"member": "Me", "note": "Its own record lists a doubt. Its radical was aimed by rule, with no wider search.", "r²SCAN+rVV10": -0.41, "HSE06-D3(BJ)": -0.21, "rev-vdW-DF2": -0.38, "RPBE": -0.32, "ωB97M-V": -0.13}], "agreement": {"margin": 0.03, "all methods but RPBE": {"on_each_member's_sign": {"agree": 2, "disagree": 0}, "on_each_pair's_order": {"agree": 1, "disagree": 0}}, "all methods": {"on_each_member's_sign": {"agree": 2, "disagree": 0}, "on_each_pair's_order": {"agree": 1, "disagree": 0}}, "HSE06-D3(BJ) against r²SCAN+rVV10": {"on_each_member's_sign": {"agree": 2, "disagree": 0}, "on_each_pair's_order": {"agree": 1, "disagree": 0}, "mean_difference": 0.21, "mean_absolute_difference_as_percent_of_the_mean_size": 39.3, "mean_absolute_difference_in_changes_between_members_as_percent_of_their_mean_size": 8.0}, "rev-vdW-DF2 against r²SCAN+rVV10": {"on_each_member's_sign": {"agree": 2, "disagree": 0}, "on_each_pair's_order": {"agree": 1, "disagree": 0}, "mean_difference": 0.01, "mean_absolute_difference_as_percent_of_the_mean_size": 3.7, "mean_absolute_difference_in_changes_between_members_as_percent_of_their_mean_size": 16.0}, "ωB97M-V against r²SCAN+rVV10": {"on_each_member's_sign": {"agree": 2, "disagree": 0}, "on_each_pair's_order": {"agree": 1, "disagree": 0}, "mean_difference": 0.285, "mean_absolute_difference_as_percent_of_the_mean_size": 53.3, "mean_absolute_difference_in_changes_between_members_as_percent_of_their_mean_size": 4.0}, "RPBE against r²SCAN+rVV10": {"on_each_member's_sign": {"agree": 2, "disagree": 0}, "on_each_pair's_order": {"agree": 1, "disagree": 0}, "mean_difference": 0.115, "mean_absolute_difference_as_percent_of_the_mean_size": 21.5, "mean_absolute_difference_in_changes_between_members_as_percent_of_their_mean_size": 20.0}}}]}